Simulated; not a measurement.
{"formula": "Cs3Rb2PuF9", "space_group": "P-3m1", "property": "magnetic ground state among collinear orders", "method": {"name": "r²SCAN+U (U = 1 eV on Pu)", "program": "dft", "known_error": "Our tests don't give its error for the magnetic order of a compound of Np or Pu, and it can choose the wrong order, or give one to a crystal that really has none."}, "notes": ["The moments are spins alone, and a site's is that within a sphere whose radius is about 0.4 of its atom's shortest bond.", "The values with spin–orbit coupling rest on a further run, with no atom moved and the spins started along c. All the others leave it out. A small change in an actinide's spin doesn't show that the coupling matters little.", "The moments on plutonium are the spins alone, without the orbital moment, which opposes the spin and is usually as large or larger. The real moments on plutonium, and their order, may be quite different, or they may vanish."], "caution": "Some of these results are doubtful; see the notes after them.", "values": {"magnetic_order": "ferromagnetic", "kind_of_order_is_decided_in_this_method": false, "net_moment_μB_per_formula_unit": 4.0, "magnetisation_T": 0.12, "site_moments_μB": {"Pu": 3.5}, "with_spin_orbit": {"sizes_of_spin_moments_μB": {"Pu": 3.34}, "net_spin_moment_μB_per_formula_unit": 3.84}, "without_it_on_the_same_k_points": {"sizes_of_spin_moments_μB": {"Pu": 3.5}, "net_spin_moment_μB_per_formula_unit": 4.0}, "list_of_orders": [{"order": "parallel spins", "energy_meV_per_magnetic_atom": 0}, {"order": "spins opposed in none of the Pu–Pu pairs at 7.06 Å and all at 8.79 Å", "energy_meV_per_magnetic_atom": 0.0}, {"order": "spins opposed in 2/3 of the Pu–Pu pairs at 7.06 Å and none at 8.79 Å", "energy_meV_per_magnetic_atom": 0.0}, {"order": "spins opposed in 2/3 of the Pu–Pu pairs at 7.06 Å and all at 8.79 Å", "energy_meV_per_magnetic_atom": 0.1}]}, "structure": {"cell": {"a": 7.06, "c": 8.794}, "sites": [["Cs", "1a", 0, 0, 0], ["Cs", "2d", "1/3", "2/3", 0.2278], ["Rb", "2d", "1/3", "2/3", 0.8041], ["Pu", "1b", 0, 0, 0.5], ["F", "3e", 0.5, 0, 0], ["F", "6i", 0.1377, 0.8623, 0.6536]], "relaxed_in": "r²SCAN+U (U = 1 eV on Pu)", "starting_structure": "a calculated one from the Alexandria database"}, "ground_state": {"method": "r²SCAN+U", "program": "dft", "energy_above_hull_meV_per_atom": 55}, "notes_on_the_results": {"notes": ["By their coarse meshes of k-points, the list's energies can be several meV off.", "The magnetic order is undecided, since the lowest states are too close to rank with confidence. One of them has opposed spins and no net moment, and the values are for another. The spins lie 7.1 Å or more apart and hardly couple, so they would be paramagnetic at all but the lowest temperatures.", "This is the lowest state found from four collinear starts. The list's distances and energies, per Pu, are from rougher runs with fewer k-points, on the structure relaxed from parallel spins. With the full k-points, and relaxed only where that promised a gain, the best other state lies within 0.1 meV per Pu of it.", "The electrons with a U may settle in several states, and this is the lowest that a search found in this cell."]}}